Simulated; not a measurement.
{"formula": "Mn3SeI7", "space_group": "P3m1", "property": "electric field gradients and quadrupole couplings", "method": {"name": "r²SCAN+U+rVV10 (U = 1.7 eV on Mn)", "program": "dft", "known_error": "In our tests on 74 crystals, none a known magnet or with a U, 83 quadrupole couplings lay typically 10% from the measured ones, but small ones can be far off, and in four salts with nearly degenerate d orbitals Fe's Mössbauer splittings were mostly 1.6 to 3 times too large."}, "notes": ["The gradients are for atoms at rest. Vzz is the tensor's principal value of largest size. A coupling is the size of eQVzz/h, for the isotope's tabulated quadrupole moment Q (Stone, IAEA, INDC(NDS)-0833, 2021). A site's number counts its element's sites in the structure's order.", "Spin–orbit coupling is left out, which can move the gradients at and beside I. In our tests it moved some heavy elements' by next to nothing, and Bi's in Bi₂Se₃ by over half.", "The gradients are those of the magnetic state, whose order, uneven filling of the orbitals or slight distortion can give a site a gradient or an asymmetry that the structure's symmetry forbids. Where it makes a site's atoms differ, the largest is given. An NQR line leaves out the hyperfine field of that order, which would split it.", "The remaining notes are on the crystal's structure and ground state.", "r²SCAN+U+rVV10 can choose the wrong magnetic order, or give one to a crystal that really has none."], "caution": "Some of these results are doubtful; see the notes after them.", "structure": {"cell": {"a": 8.029, "c": 6.319}, "sites": [["Mn", "3d", 0.1599, 0.8401, 0], ["Se", "1a", 0, 0, 0.2046], ["I", "1b", "1/3", "2/3", 0.7539], ["I", "3d", 0.5013, 0.4987, 0.2497], ["I", "3d", 0.8353, 0.1647, 0.7293]], "relaxed_in": "r²SCAN+U+rVV10 (U = 1.7 eV on Mn)", "starting_structure": "a calculated one, made by putting other elements into a structure from the Materials Project or the Crystallography Open Database and relaxing it with the learned potential PET-OMat"}, "values": {"sites": {"Mn": {"Vzz_1e21_V_per_m2": -0.35, "asymmetry": 0.54, "isotope": "55Mn", "quadrupole_coupling_size_MHz": 2.82, "highest_NQR_line_MHz": 0.804}, "Se": {"Vzz_1e21_V_per_m2": 6.78, "asymmetry": 0.0}, "I1": {"Vzz_1e21_V_per_m2": -13.3, "asymmetry": 0.0, "Vzz_axis": "along c", "isotope": "127I", "quadrupole_coupling_size_MHz": 221, "highest_NQR_line_MHz": 66.4}, "I2": {"Vzz_1e21_V_per_m2": -38.5, "asymmetry": 0.33, "Vzz_axis": "at 89° to its shortest bond (to Mn)", "isotope": "127I", "quadrupole_coupling_size_MHz": 640, "highest_NQR_line_MHz": 188}, "I3": {"Vzz_1e21_V_per_m2": -40.6, "asymmetry": 0.58, "Vzz_axis": "at 88° to its shortest bond (to Mn)", "isotope": "127I", "quadrupole_coupling_size_MHz": 676, "highest_NQR_line_MHz": 192}}}, "ground_state": {"method": "r²SCAN+U+rVV10", "program": "dft", "energy_above_hull_meV_per_atom": 158, "magnetic_order": "ferromagnetic"}, "notes_on_the_results": {"notes": ["By Löwdin's projections, I1's p orbital along the axis of Vzz holds 1.82 electrons, and the two across it 1.76 each on average; I2's p orbital along the axis of Vzz holds 1.92 electrons, and the two across it 1.72 each on average; I3's p orbital along the axis of Vzz holds 1.92 electrons, and the two across it 1.71 each on average. These counts move charge from anions to cations, so they compare only between sites with like neighbours, and to about 0.03 electron. In our tests such counts followed large changes of a gradient, but not always those of about 10%.", "At Mn and Se, a coarser mesh of k-points may change the gradient by up to a quarter, or by 0.04 × 10²¹ V/m² where it is small.", "The remaining notes are on the crystal's structure and ground state.", "The electrons with a U may settle in several states, and this is the lowest that a search found in this cell.", "The crystal comes out as a metal with its U, which suits insulators: a U favours moments, and an order of charges or orbitals that would open a gap can be missed."]}, "run_times": {"this_property": ["r²SCAN+U+rVV10 single point with electric field gradients, 2 runs (11 atoms, spin-polarised): 68 s (252 k-points) and 2.2 min (640 k-points) on 16 vCPUs (Intel Xeon).", "r²SCAN+U+rVV10 single point (11 atoms, 252 k-points, spin-polarised): 49 s on 16 vCPUs (AMD EPYC).", "Together these used 66 vCPU-minutes."]}}